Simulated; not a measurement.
{"formula": "CuMnBr5", "space_group": "C2/c", "property": "magnetic ground state among collinear orders", "method": {"name": "r²SCAN+U+rVV10 (U = 1.7 eV on Mn)", "program": "dft", "known_error": "On oxides and halides with a U in our tests, it told rightly whether a magnet has a net moment or is an antiferromagnet in 158 of 184, missed measured ordered moments by 0.3 μB on average, and gave an order to 10 of 11 that really have none. Its competing phases and elements may have used any of our builds. Put on one zero, their energies agreed within 0.13 meV per atom in nine of ten, but about one magnetic run in fifty ended in another state."}, "notes": ["The moments are spins alone, and a site's is that within a sphere whose radius is about 0.4 of its atom's shortest bond.", "A label such as Br1 counts that element's sites, in the structure's order.", "The polarisation is averaged over about 0.1 eV.", "r²SCAN binds monovalent Cu in halides too weakly against divalent Cu and the metal, by 0.3 to 0.5 eV for each Cu atom in our tests against measurement. So it makes the real CuCl, CuBr and CuI unstable, and halides with less Cu too stable."], "caution": "Some of these results are doubtful; see the notes after them.", "structure": {"cell": {"a": 6.996, "b": 12.171, "c": 9.419, "beta": 110.1}, "sites": [["Cu", "4e", 0, 0.2276, 0.25], ["Mn", "4c", 0.25, 0.25, 0], ["Br", "4e", 0, 0.8388, 0.25], ["Br", "8f", 0.038, 0.3585, 0.4457], ["Br", "8f", 0.1715, 0.0956, 0.1448]], "relaxed_in": "r²SCAN+U+rVV10 (U = 1.7 eV on Mn)", "starting_structure": "a calculated one from the Alexandria database"}, "values": {"magnetic_order": "ferrimagnetic", "kind_of_order_is_decided_in_this_method": true, "net_moment_μB_per_formula_unit": 3.0, "magnetisation_T": 0.19, "site_moments_μB": {"Cu": -0.49, "Mn": 4.09, "Br1": -0.08, "Br2": -0.12, "Br3": -0.15}, "spin_polarisation_at_fermi_level_percent": 100, "whole_band_gap_of_the_insulating_spin_eV": 3.21, "list_of_orders": [{"order": "the ground state's order (spins opposed in all of the Cu–Mn pairs at 3.40 Å, none of the Mn–Mn pairs at 4.80 Å and all of the Cu–Mn pairs at 6.29 Å)", "energy_meV_per_magnetic_atom": -11.0}, {"order": "spins opposed in half of the Cu–Mn pairs at 3.40 Å, none of the Mn–Mn pairs at 4.80 Å and half of the Cu–Mn pairs at 6.29 Å", "energy_meV_per_magnetic_atom": -6.7}, {"order": "parallel spins", "energy_meV_per_magnetic_atom": 0}]}, "ground_state": {"method": "r²SCAN+U+rVV10", "program": "dft", "energy_above_hull_meV_per_atom": 88}, "notes_on_the_results": {"notes": ["By their coarse meshes of k-points, the list's energies can be several meV off.", "Spins are opposed in all of the Cu–Mn pairs at 3.39 Å and in none of the Mn–Mn pairs at 4.81 Å.", "This is the lowest state found from 17 collinear starts. The list's distances and energies, per Cu or Mn atom, are from rougher runs with fewer k-points, on the structure relaxed from parallel spins. With the two compared states relaxed and with the full k-points, this state lies 11.2 meV per Cu or Mn atom below parallel spins. The list leaves out further states, from +1.1 up.", "The electrons with a U may settle in several states, and this is the lowest that a search found in this cell.", "It is a half-metal, with its gap in the minority spin.", "The crystal comes out as a metal with its U, which suits insulators: a U favours moments, and an order of charges or orbitals that would open a gap can be missed."]}}